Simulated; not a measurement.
{"material": "amorphous SiO₂/largely crystalline HfO₂ with an oxide layer of 50% Ge and 50% Mo", "family": "dipole layers between amorphous silica and largely crystalline hafnia", "design": {"dopant": "Mo", "codopant": "Ge", "share": 50}, "added_cations_1e14_per_cm2": {"Ge": 3.63, "Mo": 3.63}, "method": "Learned potentials made this structure. NEP89 quenched the two films, and PET-MAD relaxed them, and then, with every mass set to 25 u, melted the middle of the stack at 5000 K, held it at 3200 K for 4.5 ps, cooled it to 1400 K in 9 ps and then to 100 K, and relaxed it. r²SCAN at 500 eV (PAW, Γ point, dipole correction) then relaxed it for up to 12 steps, towards 0.12 eV/Å. Atoms tagged 0 stayed where the potentials put them, and those tagged 2 moved as one body. The undoped stacks' and crystalline oxides' values were calculated beforehand in the DFT code, with the same PAW files. A threshold shift is the vacuum step of a blank, which is the same stack with a layer of HfO₂, less this stack's.", "check_against_measurements": "This method missed its check: for six elements, differences between mean shifts were 0.32 V off, where 0.25 was allowed and predicting no change gives 0.44. That supports a large change's direction, and not its size. The other quantities are unchecked. No measured shift was compared for Ge. No measured shift was compared for Mo.", "limits": "There is no silicon channel, gate metal or fixed charge, and the layer was put at the interface by hand. The potentials have no explicit long-range electrostatics. PET-MAD's energies favour large dipoles more than r²SCAN's do, so it probably exaggerates differences between layers. The slab's free faces can set its gap. The melt's height is fixed by an assumed volume for each oxide, which the added thickness mostly repeats.", "note": "This is one small glass. Its step scatters from glass to glass by 0.6 to 1.2 V, depending on the layer, so only the mean of many is a prediction. A state's shares are as the DFT code divides it among the atoms, and another division would give other shares.", "zero_of_the_shifts": "The blank only adds HfO₂ to HfO₂, which should shift nothing, yet its vacuum step lies 0.26 ± 0.05 V from that of the stack with no layer, for an unknown cause. So the zero of these shifts is unsure by about that much, and those from the blank were mostly more negative than the measured ones.", "threshold_shift_of_all_cells_V": {"mean": -0.362, "standard_error": 0.067, "cells": 127, "mean_from_the_stack_with_no_layer": -0.097}, "r2SCAN": {"vacuum_step_hafnia_less_silica_eV": -1.033, "slab_gap_eV": 2.16, "highest_filled_state_shares": {"O": 0.96, "Si": 0.0, "Hf": 0.03, "Mo": 0.0, "Ge": 0.01}, "lowest_empty_state_shares": {"O": 0.4, "Si": 0.01, "Hf": 0.01, "Mo": 0.56, "Ge": 0.02}, "threshold_shift_V": -0.467, "largest_force_left_eV_per_angstrom": 0.065, "dopants": {"Ge": {"effective_coordination_number": 4.1, "oxygen_bond_angstrom": 1.774, "share_of_its_oxygens_on_Si": 0.19, "share_of_its_oxygens_on_Hf": 0.69}, "Mo": {"effective_coordination_number": 3.78, "oxygen_bond_angstrom": 1.768, "share_of_its_oxygens_on_Si": 0.19, "share_of_its_oxygens_on_Hf": 0.56}}, "Si_O_Si_bridges": 44, "oxygens_on_one_Si": 8, "O_O_bonds": 0}, "structure_from_the_learned_potentials": {"cell_angstrom": [10.5, 10.5, 30.0], "elements": "O Si O O O O Si O O O Si O O O Si O O Si O Si O Si O O O Si O Si Si O Si Si O O O O Si O O O O O Si O O O O O Si Si Si Si O O O O O O O O Si O O Si Si Si O O Si O Si O O Hf O Hf Hf Hf Hf O Hf O Hf Hf O O Hf O Hf O Hf O Hf O O Hf O O O Hf O Hf O O O O O O O O O O Hf O O O O O O O O O O O Hf Hf Hf O Hf O O Hf O O O O Hf O Hf O Hf O O O Mo O O O Mo O Mo O O O Ge O Ge O O O O O O Mo O O O O O Ge Ge O", "tags": "0101000010011010010001010111010000100011110111101101010110111110100100111122112212211212121122221111122122211221212221111222122111121211122221211111111111111111111111111111", "positions_angstrom": [[2.121, 7.28, 5.274], [6.288, 9.26, 9.832], [10.264, 1.556, 8.009], [4.811, 3.719, 13.436], [2.691, 8.242, 7.764], [8.355, 8.876, 6.829], [4.831, 10.38, 6.158], [0.05, 10.174, 6.048], [5.895, 1.936, 11.884], [6.27, 8.581, 8.397], [0.687, 0.964, 6.786], [4.844, 8.988, 10.587], [1.658, 2.48, 9.713], [10.127, 7.461, 5.645], [1.003, 8.567, 12.32], [0.096, 8.623, 8.061], [5.405, 4.219, 6.424], [5.048, 5.582, 10.258], [1.073, 3.748, 7.614], [0.381, 2.865, 8.768], [3.674, 9.359, 5.58], [9.472, 3.078, 11.258], [3.021, 3.514, 5.751], [7.662, 8.637, 10.471], [0.8, 4.905, 5.29], [4.16, 7.422, 14.623], [4.95, 7.27, 13.232], [4.71, 3.04, 11.985], [0.868, 6.426, 5.858], [4.916, 4.05, 10.747], [1.425, 3.586, 6.039], [3.498, 0.993, 8.38], [4.831, 1.484, 5.684], [4.603, 10.494, 7.75], [6.541, 0.366, 9.928], [6.742, 6.724, 6.667], [9.913, 8.779, 6.599], [4.023, 2.496, 7.983], [3.434, 0.571, 9.947], [1.758, 4.682, 11.199], [7.72, 10.457, 12.304], [8.793, 4.054, 12.326], [6.857, 8.356, 6.911], [3.655, 6.352, 10.615], [1.505, 7.016, 12.312], [9.854, 3.646, 9.756], [6.21, 6.272, 11.181], [1.055, 6.288, 7.477], [2.092, 6.238, 10.996], [6.433, 6.758, 12.733], [1.317, 7.613, 8.367], [8.293, 8.977, 11.923], [0.813, 2.128, 5.636], [9.934, 8.844, 11.958], [2.126, 0.716, 7.528], [2.088, 9.342, 11.368], [3.151, 2.52, 11.894], [6.137, 9.443, 5.915], [8.403, 1.944, 10.886], [1.295, 7.074, 9.864], [3.604, 9.942, 11.102], [0.398, 2.573, 11.932], [5.456, 7.295, 18.539], [5.452, 5.758, 7.037], [7.116, 1.077, 11.273], [3.242, 7.932, 6.246], [4.287, 6.706, 6.431], [4.057, 10.455, 12.566], [4.372, 2.923, 6.44], [5.309, 5.519, 8.644], [1.791, 3.055, 11.222], [7.561, 7.924, 12.896], [4.366, 1.991, 20.722], [8.427, 4.405, 14.207], [2.625, 3.413, 22.705], [4.376, 4.827, 23.191], [8.221, 5.34, 19.318], [2.582, 3.016, 20.647], [4.375, 10.074, 23.204], [6.13, 5.939, 22.91], [6.089, 8.432, 20.589], [9.624, 3.409, 22.709], [0.875, 4.824, 23.191], [4.462, 0.55, 19.243], [4.374, 4.503, 21.063], [2.625, 0.687, 22.908], [9.539, 8.351, 20.552], [4.374, 8.7, 24.676], [2.811, 2.666, 17.28], [7.872, 3.452, 24.663], [6.152, 3.192, 20.59], [7.599, 4.65, 21.107], [9.626, 2.158, 24.292], [2.625, 8.661, 22.721], [4.372, 3.455, 24.662], [0.876, 10.072, 23.204], [2.284, 1.639, 19.16], [7.744, 7.244, 20.231], [4.016, 1.126, 17.409], [2.694, 8.386, 20.624], [9.939, 6.613, 19.207], [7.877, 4.825, 23.194], [0.875, 6.259, 24.721], [6.989, 8.808, 16.557], [4.376, 1.016, 24.721], [6.123, 3.414, 22.707], [6.123, 8.662, 22.721], [6.271, 1.765, 19.128], [8.055, 2.035, 20.871], [0.876, 1.015, 24.722], [0.878, 3.453, 24.661], [0.857, 9.816, 20.861], [2.626, 7.406, 24.3], [4.373, 9.743, 21.062], [7.881, 6.258, 24.724], [9.625, 0.682, 22.913], [6.128, 0.687, 22.91], [0.856, 7.372, 21.095], [2.444, 6.651, 19.238], [6.155, 9.79, 19.12], [3.104, 4.028, 18.784], [9.627, 5.937, 22.906], [9.624, 8.658, 22.719], [4.376, 6.26, 24.72], [7.907, 0.558, 19.341], [7.874, 10.072, 23.206], [6.126, 2.163, 24.291], [9.516, 9.564, 18.984], [4.321, 5.626, 19.423], [9.799, 4.236, 19.96], [7.005, 5.674, 13.758], [2.626, 2.163, 24.29], [10.156, 5.573, 14.581], [2.624, 5.939, 22.906], [0.804, 1.746, 17.043], [5.282, 1.17, 14.747], [0.892, 0.127, 18.963], [7.876, 1.013, 24.726], [9.627, 7.405, 24.3], [0.876, 8.7, 24.676], [6.127, 7.408, 24.302], [7.89, 9.742, 21.05], [7.871, 8.699, 24.677], [3.952, 9.0, 14.987], [6.398, 7.298, 16.989], [1.437, 4.743, 21.012], [5.123, 6.742, 15.775], [0.993, 9.629, 16.917], [9.484, 2.371, 16.978], [6.127, 4.67, 19.087], [0.983, 10.246, 15.281], [9.55, 2.956, 15.31], [2.755, 9.601, 19.049], [9.826, 1.6, 19.199], [4.011, 0.12, 14.293], [7.747, 6.211, 17.274], [5.345, 2.949, 14.948], [0.831, 2.133, 21.251], [0.841, 6.75, 16.778], [1.636, 4.22, 16.128], [9.975, 0.392, 14.948], [2.771, 6.58, 14.71], [1.173, 8.985, 13.922], [1.22, 5.785, 15.466], [8.304, 1.086, 17.21], [7.021, 3.306, 15.099], [4.432, 7.192, 20.784], [4.238, 3.504, 16.137], [2.45, 0.838, 14.846], [0.924, 6.008, 19.946], [9.746, 2.696, 20.8], [8.823, 3.801, 17.744]]}, "structure_after_r2SCAN": {"cell_angstrom": [10.5, 10.5, 30.0], "elements": "O Si O O O O Si O O O Si O O O Si O O Si O Si O Si O O O Si O Si Si O Si Si O O O O Si O O O O O Si O O O O O Si Si Si Si O O O O O O O O Si O O Si Si Si O O Si O Si O O Hf O Hf Hf Hf Hf O Hf O Hf Hf O O Hf O Hf O Hf O Hf O O Hf O O O Hf O Hf O O O O O O O O O O Hf O O O O O O O O O O O Hf Hf Hf O Hf O O Hf O O O O Hf O Hf O Hf O O O Mo O O O Mo O Mo O O O Ge O Ge O O O O O O Mo O O O O O Ge Ge O", "tags": "0101000010011010010001010111010000100011110111101101010110111110100100111122112212211212121122221111122122211221212221111222122111121211122221211111111111111111111111111111", "positions_angstrom": [[2.121, 7.28, 5.274], [6.357, 9.276, 9.818], [10.264, 1.556, 8.009], [4.951, 3.764, 13.353], [2.691, 8.242, 7.764], [8.355, 8.876, 6.829], [4.831, 10.38, 6.158], [0.05, 10.174, 6.048], [5.915, 1.92, 11.818], [6.27, 8.581, 8.397], [0.687, 0.964, 6.786], [4.924, 9.013, 10.584], [1.67, 2.486, 9.706], [10.127, 7.461, 5.645], [1.079, 8.602, 12.321], [0.096, 8.623, 8.061], [5.405, 4.219, 6.424], [5.074, 5.59, 10.257], [1.073, 3.748, 7.614], [0.381, 2.865, 8.768], [3.674, 9.359, 5.58], [9.521, 3.114, 11.27], [3.021, 3.514, 5.751], [7.745, 8.647, 10.424], [0.8, 4.905, 5.29], [4.297, 7.487, 14.624], [5.058, 7.329, 13.218], [4.759, 3.048, 11.933], [0.868, 6.426, 5.858], [4.938, 4.045, 10.688], [1.425, 3.586, 6.039], [3.498, 0.993, 8.38], [4.831, 1.484, 5.684], [4.603, 10.494, 7.75], [6.634, 0.378, 9.881], [6.742, 6.724, 6.667], [9.913, 8.779, 6.599], [4.023, 2.496, 7.983], [3.472, 0.588, 9.948], [1.778, 4.699, 11.188], [7.76, 10.452, 12.266], [8.892, 4.132, 12.327], [6.857, 8.356, 6.911], [3.692, 6.366, 10.638], [1.543, 7.038, 12.316], [9.872, 3.663, 9.755], [6.255, 6.253, 11.177], [1.055, 6.288, 7.477], [2.124, 6.254, 11.001], [6.516, 6.767, 12.716], [1.317, 7.613, 8.367], [8.372, 8.99, 11.881], [0.813, 2.128, 5.636], [10.014, 8.884, 11.944], [2.126, 0.716, 7.528], [2.167, 9.339, 11.349], [3.191, 2.55, 11.89], [6.137, 9.443, 5.915], [8.442, 1.985, 10.931], [1.324, 7.078, 9.862], [3.674, 9.953, 11.092], [0.441, 2.587, 11.928], [5.734, 7.413, 18.474], [5.452, 5.758, 7.037], [7.164, 1.085, 11.247], [3.242, 7.932, 6.246], [4.287, 6.706, 6.431], [4.133, 10.47, 12.546], [4.372, 2.923, 6.44], [5.309, 5.519, 8.644], [1.828, 3.072, 11.211], [7.66, 7.92, 12.841], [4.653, 2.072, 20.639], [8.564, 4.486, 14.211], [2.929, 3.493, 22.624], [4.68, 4.907, 23.11], [8.492, 5.469, 19.238], [2.876, 3.103, 20.58], [4.679, 10.154, 23.124], [6.434, 6.019, 22.83], [6.366, 8.537, 20.511], [9.928, 3.489, 22.628], [1.179, 4.904, 23.11], [4.757, 0.651, 19.157], [4.677, 4.587, 20.986], [2.929, 0.767, 22.828], [9.822, 8.444, 20.482], [4.678, 8.78, 24.595], [3.015, 2.778, 17.234], [8.175, 3.532, 24.583], [6.438, 3.296, 20.506], [7.914, 4.73, 21.01], [9.93, 2.238, 24.212], [2.928, 8.741, 22.64], [4.676, 3.535, 24.581], [1.18, 10.153, 23.124], [2.527, 1.746, 19.082], [8.019, 7.347, 20.163], [4.269, 1.267, 17.344], [2.962, 8.458, 20.541], [10.206, 6.746, 19.119], [8.181, 4.905, 23.113], [1.179, 6.339, 24.641], [7.189, 8.878, 16.44], [4.68, 1.096, 24.64], [6.426, 3.495, 22.626], [6.427, 8.742, 22.64], [6.556, 1.872, 19.058], [8.366, 2.148, 20.782], [1.18, 1.095, 24.642], [1.182, 3.533, 24.581], [1.153, 9.884, 20.789], [2.93, 7.486, 24.219], [4.656, 9.828, 20.965], [8.185, 6.339, 24.644], [9.929, 0.762, 22.832], [6.431, 0.767, 22.83], [1.124, 7.437, 21.031], [2.696, 6.726, 19.164], [6.454, 9.898, 19.041], [3.403, 4.113, 18.731], [9.931, 6.017, 22.826], [9.927, 8.738, 22.639], [4.679, 6.34, 24.639], [8.196, 0.667, 19.283], [8.178, 10.152, 23.126], [6.43, 2.243, 24.211], [9.793, 9.694, 18.939], [4.591, 5.721, 19.361], [10.132, 4.402, 19.879], [7.098, 5.718, 13.771], [2.93, 2.243, 24.209], [10.287, 5.674, 14.583], [2.928, 6.019, 22.825], [1.053, 1.863, 16.907], [5.449, 1.232, 14.651], [1.175, 0.222, 18.917], [8.18, 1.094, 24.645], [9.931, 7.485, 24.219], [1.18, 8.78, 24.595], [6.431, 7.488, 24.221], [8.174, 9.838, 20.977], [8.175, 8.779, 24.597], [4.097, 9.068, 14.985], [6.616, 7.371, 16.9], [1.77, 4.838, 20.942], [5.268, 6.81, 15.763], [1.174, 9.776, 16.87], [9.722, 2.47, 16.95], [6.4, 4.785, 19.014], [1.141, 10.374, 15.233], [9.728, 3.08, 15.282], [3.022, 9.689, 18.965], [10.123, 1.746, 19.087], [4.165, 0.173, 14.263], [7.984, 6.299, 17.167], [5.494, 3.011, 14.866], [1.114, 2.218, 21.164], [0.925, 7.071, 16.678], [1.725, 4.48, 16.336], [10.143, 0.535, 14.884], [2.902, 6.658, 14.699], [1.285, 9.067, 13.9], [1.326, 5.961, 15.495], [8.559, 1.173, 17.155], [7.166, 3.35, 15.067], [4.707, 7.281, 20.712], [4.331, 3.602, 15.98], [2.616, 0.929, 14.768], [1.164, 6.066, 19.876], [10.048, 2.833, 20.71], [9.03, 3.878, 17.735]]}, "run_times": ["melt and quench of 2 cells with the learned potential PET-MAD, 64 runs (172 atoms): 2,213 to 8,244 s each on 4 vCPUs (AMD EPYC, Intel Xeon).", "r²SCAN relaxation, 128 runs (172 atoms): 115 to 1,035 s each on 16 vCPUs (AMD EPYC, Intel Xeon).", "HSE06 single point, 4 runs (172 atoms): 483 to 725 s each on 16 vCPUs (AMD EPYC, Intel Xeon)."]}